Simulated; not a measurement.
{"formula": "Cs2SrI2Cl2", "space_group": "I4/mmm", "property": "refractive index and optical absorption", "method": {"name": "r²SCAN with spin–orbit coupling, by independent particles, with the shift that would give HSE06's gap without the coupling, and without excitons, local fields or phonons", "program": "dft", "known_error": "In our tests it missed 15 measured gaps of compounds of Tl, Pb or Bi by 0.4 eV on average, mostly too low, and eight refractive indices were 4% too high."}, "notes": ["Each transition is smeared by 0.1 eV, which limits how well an onset is placed.", "The onsets rest on HSE06's gap, which is too narrow in such halides, and leave out excitons, which lower a real edge and so take back part of that error. In our tests on five, that gap lay from 1.5 eV under the measured edge of absorption to 0.3 above it.", "The remaining notes are on the crystal's structure and ground state.", "The gap of a halide in r²SCAN+rVV10 is typically 25 to 35% too narrow, by our tests.", "With spin–orbit coupling a gap in r²SCAN+rVV10 is usually too narrow, so it needn't be nearer the real one than the gap without."], "values": {"refractive_index_at_long_wavelengths": 1.72, "electronic_permittivity": 2.95, "refractive_index_at_589_nm": 1.75, "refractive_index_at_589_nm_by_polarisation": {"across c": 1.74, "along c": 1.78}, "birefringence_at_long_wavelengths": 0.029, "birefringence_at_589_nm": 0.033, "abbe_number": 30, "onset_of_direct_absorption_at_1_per_μm_eV": 5.05, "onset_above_band_gap_eV": 0.09, "onset_of_direct_absorption_at_10_per_μm_eV": 5.64, "direct_absorption_at_589_nm_per_μm": 0, "efficiency_of_an_ideal_solar_cell_0.5_μm_thick_by_direct_absorption_percent": 0.0}, "structure": {"cell": {"a": 5.622, "c": 19.114}, "sites": [["Cs", "4e", 0, 0, 0.3682], ["Sr", "2a", 0, 0, 0], ["I", "4e", 0, 0, 0.1696], ["Cl", "4c", 0, 0.5, 0]], "relaxed_in": "r²SCAN+rVV10", "starting_structure": "a calculated one, made by putting other elements into a structure from the Materials Project or the Crystallography Open Database and relaxing it with the learned potential PET-OMat"}, "ground_state": {"method": "r²SCAN+rVV10", "program": "dft", "energy_above_hull_meV_per_atom": 22, "magnetic_order": "none"}, "notes_on_the_results": {"notes": ["Every transition is moved up by 0.37 eV, which without the coupling would make the least direct gap 5.26 eV, as in HSE06. The coupling narrows r²SCAN's least direct gap by 0.30 eV, to 4.59 eV, which the shift makes 4.96 eV. It narrows r²SCAN's band gap by 0.30 eV, and the same change turns the 5.26 eV in HSE06 into 4.96 eV.", "The polarisations' onsets lie close together: their spread, from where one reaches 1 per μm to where all do, is 0.08 eV.", "Up to 12 eV, the mean ε₂, smoothed by 0.1 eV, has peaks of 4.7 at 8.0 eV and 2.5 at 10.3 eV.", "Without the coupling, by the same functional and shift, absorption would reach 1 per μm at 5.31 eV, which is 0.05 eV above its band gap of 5.26 eV; the spread between polarisations would be 0.12 eV; the index at 589 nm would be 1.75; the Abbe number would be 30.7; a film's efficiency would be 0.0%."]}, "run_times": {"this_property": ["r²SCAN single point, 2 runs (7 atoms): 5 s (32 k-points) and 19 s (147 k-points) on 4 vCPUs (Intel Xeon).", "r²SCAN single point with band energies, 2 runs (7 atoms, 32 k-points): 8 s (bands at 3 k-points) and 24 s (bands at 49 k-points) on 4 vCPUs (Intel Xeon).", "HSE06 single point with band energies (7 atoms, 25 k-points, bands at 4 k-points): 7 s on 16 vCPUs (AMD EPYC).", "r²SCAN+SOC single point with band energies (7 atoms, 32 k-points, with a search for the band edges over many further k-points): 7 s on 16 vCPUs (AMD EPYC).", "r²SCAN+SOC single point with independent-particle optics (7 atoms, 72 k-points, 4,608-point k-mesh for the optics, 188 bands): 3.4 min on 16 vCPUs (AMD EPYC).", "r²SCAN single point with independent-particle optics (7 atoms, 72 k-points, 4,608-point k-mesh for the optics, 94 bands): 41 s on 16 vCPUs (Intel Xeon).", "r²SCAN single point with independent-particle optics (7 atoms, 75 k-points, 94 bands, k·p interpolation between the k-points): 64 s on 4 vCPUs (Intel Xeon).", "Together these used 76 vCPU-minutes."]}}